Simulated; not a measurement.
{"formula": "BaSb2O6", "space_group": "P-31m", "property": "point defect", "of": {"defect": "Cl on O's site"}, "method": {"name": "DD-RSH-CAM supercell at one k-point, with the atoms held where r²SCAN left them after a search in PBEsol, and corrected for its size", "program": "Our DFT code for the hybrid's energies, with VASP 6.6.1 for the search and the defect's orbitals, our DFT code for the band gap and the permittivities, and pydefect 0.10.1 for the correction", "known_error": "Seventeen donors' levels were 0.19 eV from measured ones on average, but the six deeper than 0.1 eV were 0.4 off and the worst 1.7. Those checks against measurement, and any on this hybrid's levels in the notes, took its energies from VASP, and weren't repeated with our DFT code's, which are used here."}, "notes": ["Charges from +1 to −1 were calculated, in a supercell of 72 atoms whose images lie 10.6 Å apart. There, at one mean-value k-point, away from Γ, VASP relaxed eleven defect structures with PBEsol, and then, with r²SCAN, the best at each charge that the defect held. A relaxation stops, often at its first step in the second functional, once it is predicted to gain under 4 meV more in the first or 8 meV in the second, and that gain is counted. One that runs out of steps may have up to 50 meV left. The size correction (after Kumagai and Oba) uses a static permittivity of 7.7 to 10.1 by axis.", "Only the nearest neighbours are listed, so longer bonds may be left out.", "In our tests on nine oxides of Zn, Cd or main-group metals, DD-RSH-CAM's gap was always wider than the measured one, by 0.7 eV on average. So this gap may be too wide, and levels may lie nearer one edge or both than is given.", "The remaining notes are on the crystal's structure and ground state.", "The gap in r²SCAN is typically 20 to 30% too narrow, by our tests."], "caution": "Some of these results are doubtful; see the notes after them.", "structure": {"cell": {"a": 5.323, "c": 5.808}, "sites": [["Ba", "1a", 0, 0, 0], ["Sb", "2d", "1/3", "2/3", 0.5], ["O", "6k", 0.3851, 0, 0.6928]], "relaxed_in": "r²SCAN", "starting_structure": "a measured one from the Crystallography Open Database"}, "values": {"host_band_gap_eV": 6.8, "stable_charges": [1, -1], "further_charges_may_be_stable": true, "transition_levels": [{"charges": "+1/-1", "above_valence_band_eV": 5.82, "below_conduction_band_eV": 0.98}]}, "ground_state": {"method": "r²SCAN", "program": "our DFT code", "energy_above_hull_meV_per_atom": 0, "magnetic_order": "none"}, "notes_on_the_results": {"notes": ["VASP then ran DD-RSH-CAM on four of the defect's structures and on the perfect cell, with the atoms held. Those are the states that were stable in r²SCAN or might become so, and the hybrid hasn't tested any other charge. The valence-band top is the perfect cell's highest level, moved by r²SCAN's step from its k-point to the true top, and the gap of 6.8 eV is DD-RSH-CAM's by our DFT code. These values leave out spin–orbit coupling, which hardly changes the ground state's gap. DD-RSH-CAM's share of exact exchange falls from 100% at short range to 31% at long range, which is the inverse of the crystal's electronic permittivity, and is half way between at 0.3 Å. Our DFT code then ran each of VASP's DD-RSH-CAM supercells again, with its own PAW files, starting from VASP's spins, and sought no other spin. The hybrid's energies and forces, the potentials for its size corrections and the perfect cell's levels are all our DFT code's. VASP's runs give only the shapes and heights of the defect's orbitals, which decide whether a state counts, and the atoms' shares of the spin.", "As the Fermi level rises through the gap, the defect's charge goes from +1 to −1. (+1/−1) lies 5.82 eV above the valence-band top and 0.98 eV below the conduction-band bottom. It takes more than one electron at once, but there the charge 0 lies 0.09 eV higher, so near that a negative U isn't shown.", "Counting from the valence-band top, the study from r²SCAN's energies, in HSE06's gap of 4.8 eV, has (+1/0) at 3.59 eV; (0/−1) unsettled at 4.81 eV. That puts (+1/0) 1.24 eV below HSE06's conduction-band bottom. That study's energy at a charge of 0 isn't plain r²SCAN's, whose self-interaction tends to spread a carrier. The trapped electron's energy is taken from its orbital, as calculated in the same structure without that carrier. Not all of that study's levels are settled. That study's figures are by VASP.", "At a charge of +1, it has 2 Sb at 2.57 Å, 5 O at 2.93 to 3.07 Å and 2 Ba at 2.97 to 3.39 Å, where O had 2 Sb at 2.00 Å, 5 O at 2.55 to 2.86 Å and 1 Ba at 2.72 Å, and lies 0.7 Å off the site. At a charge of −1, it has 2 Sb at 2.58 to 3.20 Å, 4 O at 2.69 to 2.95 Å and 2 Ba at 2.97 to 3.27 Å, where O had 2 Sb at 2.00 Å, 1 Ba at 2.72 Å and 2 O at 2.86 Å, and lies 1.5 Å off the site.", "At a charge of −1, DD-RSH-CAM leaves a force of 0.9 eV/Å, net of any in the perfect cell, on an atom, so that state might gain up to some tenths of an eV by relaxing. With self-interaction taken out, the study in r²SCAN traps an electron 1.24 eV from the conduction-band bottom, at a charge of 0. Methods can differ by half an eV or more on such a carrier, even on one structure.", "The remaining notes are on the crystal's structure and ground state.", "Learned potentials relaxed some other structures of this formula and put them higher, and DFT didn't calculate them, so one may still be lower."]}, "run_times": {"this_property": ["Our DFT code, r²SCAN DFPT permittivity and Born charges with their ground state (9 atoms, 81 k-points, further k-points of its own for the field's response): 17 s on 4 vCPUs (AMD EPYC).", "Our DFT code, RPA@r²SCAN dielectric matrix at one q-point with its ground state (9 atoms, 3 k-points, 1,279 empty bands, 150 eV screening cutoff): 12 s on 16 vCPUs (AMD EPYC).", "Our DFT code, DD-RSH-CAM single point (9 atoms, 4×4×4 k-mesh): 19 s on 16 vCPUs (AMD EPYC).", "Our DFT code, DD-RSH-CAM's screened stand-in single point with band energies (9 atoms, 4×4×4 k-mesh, bands at 2 k-points): 26 s on 16 vCPUs (AMD EPYC).", "Our DFT code, r²SCAN single point (9 atoms, 81 k-points): 6 s on 4 vCPUs (AMD EPYC).", "Our DFT code, HSE06 single point with band energies (9 atoms, 4×4×4 k-mesh, bands at 2 k-points): 26 s on 16 vCPUs (AMD EPYC).", "Our DFT code, r²SCAN single point with band energies (9 atoms, 180 k-points, bands at 4 k-points): 10 s on 4 vCPUs (AMD EPYC).", "Our DFT code, r²SCAN DFPT Γ-point phonons, permittivity and Born charges with their ground state (9 atoms, 81 k-points, further k-points of its own for the field's response): 18 s on 16 vCPUs (AMD EPYC).", "pydefect, finite-size charge corrections, 17 runs: 2 to 4 s each on 4 vCPUs, summing to 55 s.", "Our DFT code, DD-RSH-CAM single point of a supercell, 5 runs (72 atoms, 1 k-point): from 4.2 min to 18 min (spin-polarised) on 4 vCPUs (Intel Xeon), summing to 39 min.", "Its runs, timed or not, include those on the perfect crystal, and the semilocal search for the defect's structures."]}}